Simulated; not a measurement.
{"material": "P6₃/mmc Ta₂AlC(0001) on Pm-3m PrCd(111)", "family": "joints between two conductors", "design": {"substrate": "PrCd", "film": "Ta2AlC", "fit": 1}, "method": "One abrupt interface between two stoichiometric slabs in vacuum, at 0 K, with the film strained to the substrate. Indices are on the axes of each space group's standard setting. Each crystal was relaxed beforehand in r²SCAN+rVV10 in VASP. The learned potential PET-MAD ranked its faces and endings, and with D3 chose the arrangement, and but for magnetic metals and some other magnets set the film's thinning and inner displacements and each slab's far face, which DFT holds as they are. r²SCAN+rVV10 in our DFT code (PAW, 480 eV, dipole correction) relaxed up to 6 Å on each side of the interface, and the same atoms of each slab alone, for up to three pairs of endings. The values are those of the pair with the highest work of separation less the cost of its two cuts, which is the potential's less what the bare slabs gain in DFT.", "check_against_measurements": {"summary": "The works were compared with published values for 30 pairs. The 6 pairs of solid elements, whose values rest on estimated surface energies, were 0.27 J/m² off (root mean square), but the 24 of a metal on a carbide, nitride or boride, mostly measured as liquid drops and then raised by 28% (the median by which the solid metals' calculated surface energies exceed their liquids' measured surface tensions), were 1.3 J/m² too high on average, and their differences hardly beat predicting none (1.15 against 1.26 J/m²). The work functions of 41 faces, nearly all of elements, were 0.31 eV off, and 0.11 eV too low on average. Works between other compounds, and the distance, are unchecked. About a fifth of the library was added after this comparison: most of its magnets, ordered alloys and semimetals, every crystal of over 24 atoms, and those with Pr, Nd or a noble gas.", "properties": {"work of separation": {"bar": "missed, with an error in a change of 1.18 J/m², against a bar of 0.45 and 1.44 for predicting no change", "least_change_taken_as_resolved": "1.45 J/m²"}, "contact potential": {"bar": "missed, with an error in a change of 0.41 eV, against a bar of 0.30 and 0.82 for predicting no change", "least_change_taken_as_resolved": "0.45 eV"}}}, "warnings": ["The 4f electrons of Pr are held in the core, as for a trivalent atom, by pslibrary's PAW files with an added f projector that was set by agreement with VASP.", "Nothing tests how far the two crystals would react in time, or whether this interface could be grown. Other faces, endings or oxygen contents can give very different values."], "caution": "Some of these results are doubtful; see the notes after them.", "substrate": {"formula": "PrCd", "space_group": "Pm-3m", "lattice_lengths_A": [3.85, 3.85, 3.85], "face": "(111)", "cells_in_the_ending": 1, "outer_planes_before_relaxing": "Cd, Pr at 1.1 Å, Cd at 2.2 Å", "on_the_relaxed_bare_face": "each element's outermost atom lies at a depth of 0.0 Å for Cd and 0.9 Å for Pr", "bare_work_function_eV": 3.7}, "film": {"formula": "Ta2AlC", "space_group": "P6_3/mmc", "lattice_lengths_A": [3.068, 3.068, 13.912], "face": "(0001)", "cells_in_the_ending": 1, "outer_planes_before_relaxing": "Ta, C at 1.3 Å, Ta at 2.5 Å", "on_the_relaxed_bare_face": "each element's outermost atom lies at a depth of 0.0 Å for Ta, 1.2 Å for C and 4.6 Å for Al", "note": "The lattice lengths are the unstrained crystal's, and the bare levels the strained film's.", "bare_work_function_eV": 5.06}, "fit": "3 cells of Ta₂AlC(0001) on 1 of PrCd(111), with [01-10] along [10-1], in 25.7 Å² and 36 atoms; the film is strained by +2.5% and +2.5% in the plane and −1.8% along its normal", "values": {"work_of_separation_J_per_m2": 3.01, "shortest_distance_across_A": 2.92, "contact_potential_eV": 1.35}, "standard_errors": {"work_of_separation_J_per_m2": 0.18, "contact_potential_eV": 0.58, "shortest_distance_across_A": 0.05}, "definitions": {"work_of_separation_J_per_m2": "The energy to part the interface into two relaxed slabs, with the film still strained.", "shortest_distance_across_A": "The shortest distance between an atom of the substrate and one of the film.", "contact_potential_eV": "The film's work function less the substrate's, on the bare faces that join.", "standard_errors": "Rough allowances for tied endings, a field in a slab, charge in r²SCAN's bands or a semimetal's gap on the k-mesh. They aren't statistical, and leave out the method's own error."}, "search": ["the learned potential PET-MAD, with D3's dispersion, relaxed 32 placings of 4 pairs of endings, and has a work of separation of 3.02 J/m² for this one", "PrCd ends, before relaxing and in one cell of its face, in Cd, Pr at 1.1 Å, Cd at 2.2 Å", "Ta₂AlC ends, before relaxing and in one cell of its face, in Ta, C at 1.3 Å, Ta at 2.5 Å", "the potential has no spin, and was given La in place of Pr"], "other_endings": ["in the same DFT with PrCd ending in Pr, Cd at 1.1 Å, Pr at 2.2 Å and Ta₂AlC ending in Al, Ta at 2.2 Å, which ranks 0.30 J/m² behind: contact potential +1.73 eV and work of separation 2.77 J/m², with a bare work function of 2.54 eV for PrCd, a bare work function of 4.27 eV for Ta₂AlC and Al–Cd nearest across (its joined cell's furthest atom, of Al, moved 0.89 Å)", "in the same DFT with PrCd ending in Pr, Cd at 1.1 Å, Pr at 2.2 Å, which ranks 0.35 J/m² behind: contact potential +2.52 eV and work of separation 2.64 J/m², with a bare work function of 2.54 eV for PrCd and Ta–Cd nearest across (its joined cell's furthest atom, of Pr, moved 0.72 Å; less sure, for a slab that may have changed form)", "another pair of endings ties with the first, in this ranking or in the potential's alone, so its values could have come first"], "bonding": "shortest distance across 2.92 Å (Ta–Cd, the film's atom first); contacts within 1.17 times their covalent radii and 0.7 Å of both atoms' shortest: Ta–Cd 23.4 per nm² at 2.92–3.10 Å, Ta–Pr 11.7 per nm² at 3.58–3.60 Å", "structure": {"cell_A": [[5.444, 0.0, 0.0], [-2.722, 4.715, 0.0], [0.0, 0.0, 40.32]], "symbols": "Pr Cd Pr Cd Pr Cd Pr Cd Pr Cd Pr Cd Al Ta C Ta Al Ta C Ta Al Ta C Ta Al Ta C Ta Al Ta C Ta Al Ta C Ta", "substrate_atoms": 12, "positions_from_the_learned_potential_A": [[2.72, 4.7, 7.27], [-0.0, 3.14, 8.32], [2.72, 1.57, 9.4], [2.72, 4.71, 10.51], [-0.0, 3.14, 11.69], [2.72, 1.57, 12.84], [-0.0, 0.0, 13.95], [0.01, 3.15, 15.06], [2.74, 1.58, 16.13], [0.12, 0.09, 19.1], [0.11, 3.23, 18.58], [2.84, 1.66, 19.32], [2.85, 1.67, 33.05], [1.93, 3.24, 30.86], [-1.7, 3.24, 29.64], [2.84, 1.67, 28.41], [1.93, 3.24, 26.21], [2.84, 1.67, 24.02], [-1.69, 3.23, 22.8], [1.92, 3.26, 21.6], [0.13, 3.24, 33.05], [1.93, 0.1, 30.86], [3.75, 0.1, 29.64], [0.12, 3.24, 28.41], [1.93, 0.1, 26.21], [0.12, 3.24, 24.03], [3.75, 0.11, 22.8], [1.93, 0.08, 21.6], [0.13, 0.1, 33.05], [-0.79, 1.67, 30.86], [1.03, 1.67, 29.64], [0.12, 0.1, 28.41], [-0.79, 1.67, 26.21], [0.12, 0.1, 24.03], [1.04, 1.67, 22.8], [-0.77, 1.67, 21.6]], "relaxed_positions_A": [[2.72, 4.7, 7.27], [-0.0, 3.14, 8.32], [2.72, 1.57, 9.4], [2.72, 4.71, 10.51], [-0.0, 3.14, 11.69], [2.72, 1.57, 12.84], [0.0, 0.0, 13.95], [0.01, 3.16, 14.96], [2.75, 1.59, 16.08], [0.13, 0.08, 19.0], [0.13, 3.22, 18.43], [2.85, 1.65, 19.24], [2.85, 1.66, 32.98], [1.94, 3.23, 30.79], [-1.69, 3.23, 29.57], [2.84, 1.66, 28.34], [1.94, 3.23, 26.15], [2.84, 1.66, 23.95], [-1.69, 3.22, 22.71], [1.94, 3.24, 21.52], [0.13, 3.23, 32.98], [1.94, 0.09, 30.79], [3.75, 0.09, 29.57], [0.12, 3.23, 28.34], [1.94, 0.09, 26.15], [0.12, 3.23, 23.94], [3.74, 0.09, 22.71], [1.91, 0.08, 21.52], [0.13, 0.09, 32.98], [-0.79, 1.66, 30.79], [1.03, 1.66, 29.57], [0.12, 0.09, 28.34], [-0.78, 1.66, 26.15], [0.12, 0.09, 23.96], [1.04, 1.67, 22.71], [-0.77, 1.65, 21.52]], "largest_force_eV_per_A": 0.032}, "notes_on_the_results": {"warnings": ["The joined cell has rearranged, moving an atom of Cd in PrCd by 1.7 Å, and another search could end elsewhere."]}, "run_times": ["structure search with the learned potential PET-MAD and D3 (36 atoms): 113 s on 16 vCPUs (AMD EPYC).", "r²SCAN+rVV10 relaxation of a slab in our DFT code, 7 runs (12 to 36 atoms): 23 to 111 s each on 16 vCPUs (AMD EPYC, Intel Xeon).", "r²SCAN+rVV10 single point of a slab in our DFT code, 7 runs (12 to 36 atoms): 11 to 109 s each on 16 vCPUs (AMD EPYC, Intel Xeon)."]}